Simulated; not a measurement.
{"formula": "Ta4FeC2", "space_group": "Cmcm", "property": "electric field gradients and quadrupole couplings", "method": {"name": "r²SCAN", "program": "dft", "known_error": "In our tests on 74 crystals, none a known magnet or with a U, 83 quadrupole couplings lay typically 10% from the measured ones, but small ones can be far off, and in four salts with nearly degenerate d orbitals Fe's Mössbauer splittings were mostly 1.6 to 3 times too large."}, "notes": ["The gradients are for atoms at rest. Vzz is the tensor's principal value of largest size. A coupling is the size of eQVzz/h, for the isotope's tabulated quadrupole moment Q (Stone, IAEA, INDC(NDS)-0833, 2021). A site's number counts its element's sites in the structure's order.", "Spin–orbit coupling is left out, which can move the gradients at and beside Ta. In our tests it moved some heavy elements' by next to nothing, and Bi's in Bi₂Se₃ by over half.", "The gradients are those of the magnetic state, whose order, uneven filling of the orbitals or slight distortion can give a site a gradient or an asymmetry that the structure's symmetry forbids. Where it makes a site's atoms differ, the largest is given. An NQR line leaves out the hyperfine field of that order, which would split it.", "The remaining notes are on the crystal's structure and ground state.", "r²SCAN puts the magnetic metals Cr, Fe and Co too low in energy beside many of their compounds, so one that has been made can seem unstable, most of all where that element is among its competing phases.", "r²SCAN can give a metal moments that are too large, or that the real one lacks, and can choose the wrong order."], "caution": "Some of these results are doubtful; see the notes after them.", "values": {"sites": {"Ta1": {"Vzz_1e21_V_per_m2": 19.1, "asymmetry": 0.33, "Vzz_axis": "at 82° to its shortest bond (to C)", "isotope": "181Ta", "quadrupole_coupling_size_MHz": 1461, "highest_NQR_line_MHz": 310}, "Ta2": {"Vzz_1e21_V_per_m2": -13.9, "asymmetry": 0.29, "Vzz_axis": "along c", "isotope": "181Ta", "quadrupole_coupling_size_MHz": 1066, "highest_NQR_line_MHz": 227}, "Ta3": {"Vzz_1e21_V_per_m2": -10.3, "asymmetry": 0.76, "Vzz_axis": "at 37° to its shortest bond (to C)", "isotope": "181Ta", "quadrupole_coupling_size_MHz": 786, "highest_NQR_line_MHz": 158}, "Fe": {"Vzz_1e21_V_per_m2": -3.65, "asymmetry": 0.85}, "C": {"Vzz_1e21_V_per_m2": -0.4, "asymmetry": 0.29}}}, "structure": {"cell": {"a": 3.153, "b": 10.592, "c": 11.136}, "sites": [["Ta", "4a", 0, 0, 0], ["Ta", "4c", 0, 0.4278, 0.25], ["Ta", "8f", 0, 0.2697, 0.611], ["Fe", "4c", 0, 0.1092, 0.25], ["C", "8f", 0, 0.3648, 0.0618]], "relaxed_in": "r²SCAN", "starting_structure": "a calculated one from the Alexandria database"}, "ground_state": {"method": "r²SCAN", "program": "dft", "energy_above_hull_meV_per_atom": 104, "magnetic_order": "ferromagnetic"}, "notes_on_the_results": {"notes": ["By Löwdin's projections, Ta1's d orbitals hold 3.84 electrons, and dxy + dx²−y² − (dxz + dyz)/2 − dz² is −0.16, with z along the axis of Vzz; Ta2's d orbitals hold 4.01 electrons, and dxy + dx²−y² − (dxz + dyz)/2 − dz² is +0.15, with z along the axis of Vzz; Ta3's d orbitals hold 3.97 electrons, and dxy + dx²−y² − (dxz + dyz)/2 − dz² is −0.07, with z along the axis of Vzz. These counts move charge from anions to cations, so they compare only between sites with like neighbours, and to about 0.03 electron. A positive imbalance makes Vzz more positive, but uneven p orbitals, which aren't counted, often outweigh it.", "At Fe and C, a coarser mesh of k-points may change the gradient by up to a quarter, or by 0.04 × 10²¹ V/m² where it is small.", "Where the asymmetry is near 1, Vzz's sign and axis say little."]}, "run_times": {"this_property": ["r²SCAN single point with electric field gradients, 2 runs (14 atoms, spin-polarised): 65 s (576 k-points) and 99 s (960 k-points) on 16 vCPUs (AMD EPYC).", "r²SCAN single point (14 atoms, 576 k-points, spin-polarised): 67 s on 16 vCPUs (AMD EPYC).", "Together these used 62 vCPU-minutes."]}}